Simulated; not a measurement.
{"formula": "PdPuCl6", "space_group": "C2/m", "property": "Bader charges", "method": {"name": "r²SCAN+rVV10, with Bader's analysis of the density", "program": "our DFT code", "known_error": "In our tests on over 100 crystals, our DFT code's and VASP's mean charges of an element differed by 0.01 e in the median, and by about 0.3 e at most, in perchlorates, where our DFT code's match a calculation with all the electrons."}, "notes": ["Sites are numbered by element in the order of the structure's list, and are given only where an element's atoms differ by 0.05 e or more.", "A Bader charge is not an oxidation state: in a salt it's usually smaller, and in an alloy it also counts how the atoms share the space.", "Our own script averages the atoms' charges, and gives any maximum of the density on a bond between two like atoms of a non-metal or metalloid to those atoms.", "The values leave out spin–orbit coupling.", "The remaining notes are on the crystal's structure and ground state.", "A partly filled 5f shell has several states in r²SCAN, and a calculation can end in one that is up to 0.1 eV per atom above the lowest, with another gap and another ranking of the magnetic orders.", "r²SCAN puts the filled 5f levels of plutonium too high and the empty ones too low, so the real gap may be much wider than r²SCAN's, as it was by 1.5 to 2 eV in our tests of three dioxides.", "r²SCAN+rVV10 can choose the wrong magnetic order, or give one to a crystal that really has none."], "caution": "The crystal's structure or ground state is in some doubt; see the notes after the results.", "values": {"mean_charges_e": {"Pd": 0.76, "Pu": 2.2, "Cl": -0.49}, "charges_of_unlike_sites_e": {"Cl1": -0.54, "Cl2": -0.47}, "mean_basin_volumes_Å3": {"Pd": 16.5, "Pu": 18.6, "Cl": 29.5}}, "structure": {"cell": {"a": 6.635, "b": 10.45, "c": 6.66, "beta": 112.59}, "sites": [["Pd", "2a", 0, 0, 0], ["Pu", "2d", 0, 0.5, 0.5], ["Cl", "4i", 0.277, 0, 0.7313], ["Cl", "8j", 0.2117, 0.161, 0.2246]], "relaxed_in": "r²SCAN+rVV10", "starting_structure": "a calculated one from the Alexandria database"}, "ground_state": {"method": "r²SCAN+rVV10", "program": "our DFT code", "energy_above_hull_meV_per_atom": 55, "magnetic_order": "antiferromagnetic", "kind_of_order_is_decided_in_this_method": false}, "notes_on_the_results": {"notes": ["The remaining notes are on the crystal's structure and ground state.", "The ground state's moments on plutonium are the spins alone, without the orbital moments that spin–orbit coupling brings. The real moments on plutonium, and their order, may be quite different, or they may vanish.", "The magnetic order is undecided, since the lowest states are too close to rank with confidence.", "The gap depends on the order: in r²SCAN+rVV10 and on the same k-points, another state, with a net moment of 4.0 μB per formula unit, has a gap that is 0.18 eV narrower."]}, "run_times": {"this_property": ["Our DFT code, r²SCAN+rVV10 single point with Bader charges (16 atoms, 96 k-points, spin-polarised): 51 s on 16 vCPUs (Intel Xeon)."]}}